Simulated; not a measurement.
{"formula": "MnNi6Al", "space_group": "P4/mmm", "property": "relaxed structure and formation energy", "method": {"name": "r²SCAN", "program": "dft", "known_error": "On magnetic metals in our tests, it missed measured formation enthalpies by 0.08 eV per atom and volumes by 2% on average. Its competing phases and elements may have used any of our builds. Put on one zero, their energies agreed within 0.13 meV per atom in nine of ten, but about one magnetic run in fifty ended in another state."}, "notes": ["A learned potential took the relaxation's first steps, and DFT finished it. No distortion of lower symmetry was looked for, except any that an order of spins or orbitals brings, so the crystal may be unstable against one.", "The hull is built from a list of measured and predicted phases of these elements, in the same method. Most of those were relaxed by a learned potential and then loosely by DFT, which in a few left the potential's cell as it was.", "In our tests the cohesive energies of 22 transition metals missed by 0.4 eV per atom on average, and a compound carries its elements' errors in proportion.", "The states at the Fermi level are averaged over about 0.1 eV.", "A label such as Ni1 counts that element's sites, in the structure's order.", "The formation energy is relative to antiferromagnetic δ-Mn (lower in r²SCAN than its usual form), ferromagnetic fcc Ni and fcc Al.", "Our list of phases has no other structure of this formula, so none was compared.", "The relaxed crystal is itself among the listed phases, one from the Materials Project.", "r²SCAN can give a metal moments that are too large, or that the real one lacks, and can choose the wrong order."], "structure": {"cell": {"a": 3.544, "c": 7.05}, "sites": [["Mn", "1a", 0, 0, 0], ["Ni", "1c", 0.5, 0.5, 0], ["Ni", "1d", 0.5, 0.5, 0.5], ["Ni", "4i", 0, 0.5, 0.2519], ["Al", "1b", 0, 0, 0.5]], "relaxed_in": "r²SCAN", "before_relaxation": {"source": "a calculated one from the Materials Project", "space_group": "P4/mmm", "cell": {"a": 3.524, "c": 7.094}, "sites": [["Mn", "1a", 0, 0, 0], ["Ni", "1c", 0.5, 0.5, 0], ["Ni", "1d", 0.5, 0.5, 0.5], ["Ni", "4i", 0, 0.5, 0.2416], ["Al", "1b", 0, 0, 0.5]]}}, "values": {"formation_energy_eV_per_atom": -0.305, "energy_above_hull_meV_per_atom": 8, "cohesive_energy_eV_per_atom": 4.65, "band_gap_eV": 0.0, "states_at_fermi_level_per_eV_per_atom": 0.49, "unenhanced_sommerfeld_coefficient_mJ_per_K2_per_mol_of_atoms": 1.15, "density_g_per_cm3": 8.14, "volume_Å3_per_atom": 11.07, "magnetic_order": "ferromagnetic", "kind_of_order_is_decided_in_this_method": true, "net_moment_μB_per_formula_unit": 6.44, "dimensions_of_bonding": 3, "is_polar": false, "nearest_neighbours_Å": {"Ni–Al": 2.49, "Ni–Ni": 2.49, "Mn–Ni": 2.51}, "neighbours": {"Mn": "12 Ni at 2.51 Å [cuboctahedron]", "Ni1": "4 Mn at 2.51 Å and 8 Ni at 2.51 Å [cuboctahedron]", "Ni2": "8 Ni at 2.49 Å and 4 Al at 2.51 Å [cuboctahedron]", "Ni3": "8 Ni (2 at 2.49 and 6 at 2.51 Å), 2 Al at 2.49 Å and 2 Mn at 2.51 Å [cuboctahedron]", "Al": "12 Ni (8 at 2.49 and 4 at 2.51 Å) [cuboctahedron]"}, "shortest_distances_of_other_pairs_Å": {"Mn–Al": 3.53, "Mn–Mn": 3.54, "Al–Al": 3.54}, "lowest_mixture_of_other_formulas": [{"formula": "Ni3Al", "space_group": "Pm-3m", "share_of_atoms": 0.5, "formation_energy_eV_per_atom": -0.424, "structure_is_from": "the Materials Project"}, {"formula": "MnNi3", "space_group": "Pm-3m", "share_of_atoms": 0.5, "formation_energy_eV_per_atom": -0.203, "structure_is_from": "the Materials Project"}], "energy_above_that_mixture_meV_per_atom": 8}, "measured": ["Measured on Mn0.5Al0.5Ni3 (alloy, Pm-3m): saturation moment per atom 0.465 μB (Spontaneous magnetisation extrapolated to 0 K).", "Measured on AlMnNi6 (alloy, Pm-3m): saturation moment per atom 0.4662 μB (vibrating sample magnetometer down to 4.2 K)."], "run_times": {"relaxation_and_ground_state": ["The learned potential PET-OMat, first guess at the structure, which DFT may not use (8 atoms): 10 s on 4 vCPUs (AMD EPYC).", "r²SCAN single point, 9 runs (spin-polarised): from 4 s (8 atoms, 100 k-points) to 34 s (16 atoms, 484 k-points) on 4 vCPUs, summing to 2.6 min.", "r²SCAN single point (32 atoms, 128 k-points, spin-polarised, light settings): 54 s on 16 vCPUs (Intel Xeon).", "r²SCAN relaxation (8 atoms, 432 k-points, spin-polarised, 5 steps): 13 s on 4 vCPUs (AMD EPYC 9R45).", "r²SCAN relaxation (16 atoms, 256 k-points, spin-polarised, 7 steps): 25 s on 16 vCPUs (Intel Xeon).", "r²SCAN single point (16 atoms, 256 k-points, spin-polarised, light settings): 18 s on 16 vCPUs (Intel Xeon).", "r²SCAN single point (16 atoms, 256 k-points, spin-polarised, light settings): 90 s on 4 vCPUs (Intel Xeon Platinum 8259CL).", "r²SCAN single point with band energies (8 atoms, 968 k-points, bands at 242 k-points, spin-polarised): 35 s on 4 vCPUs (Intel Xeon 6975P-C).", "Together these used 46 vCPU-minutes."]}}